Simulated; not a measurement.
{"formula": "Rb2SbF5", "space_group": "Cmcm", "property": "elastic stiffness", "method": {"name": "r²SCAN, from the stresses under strains of about 1% with the atoms relaxed, at 0 K", "program": "dft", "known_error": "In our tests of r²SCAN on semiconductors and insulators without moments, the bulk modulus was typically 6% from the measured one (167 crystals), and the shear modulus 4%, mostly too high (57)."}, "notes": ["The constants are the independent ones, in Voigt's notation, with x along a and y in the plane of a and b.", "The first three moduli are a polycrystal's, as Hill's means of Reuss's and Voigt's bounds, and they give the sound speeds and the Debye temperature. The hydrostatic bulk modulus is a single crystal's, in the limit of zero pressure. The minimum conductivity is Cahill's estimate of what vibrations alone would carry in the same solid fully disordered, at high temperature, and isn't the crystal's.", "An elastically stable crystal can still have unstable vibrations.", "The values leave out spin–orbit coupling.", "The remaining notes are on the crystal's structure and ground state.", "The gap of a halide in r²SCAN is typically 25 to 35% too narrow, by our tests."], "values": {"bulk_modulus_GPa": 24.3, "shear_modulus_GPa": 13.3, "young_modulus_GPa": 33.8, "poisson_ratio": 0.27, "elastically_stable": true, "elastic_constants_GPa": {"C11": 52.7, "C12": 12.7, "C13": 26.5, "C22": 27.0, "C23": 13.6, "C33": 51.7, "C44": 8.0, "C55": 24.0, "C66": 13.7}, "density_g_per_cm3": 4.32, "hydrostatic_bulk_modulus_GPa": 22.2, "bulk_modulus_bounds_GPa": [22.2, 26.3], "shear_modulus_bounds_GPa": [12.3, 14.4], "universal_anisotropy_index": 1.0, "bulk_over_shear_modulus": 1.82, "young_moduli_along_x_y_z_GPa": [37.7, 22.6, 36.2], "linear_compressibilities_along_x_y_z_per_TPa": [8.14, 29.5, 7.42], "longitudinal_sound_speed_km_per_s": 3.12, "transverse_sound_speed_km_per_s": 1.76, "mean_sound_speed_km_per_s": 1.95, "debye_temperature_K": 219, "minimum_lattice_thermal_conductivity_W_per_m_K": 0.53}, "structure": {"cell": {"a": 6.403, "b": 13.658, "c": 6.821}, "sites": [["Rb", "4c", 0, 0.0572, 0.25], ["Rb", "4c", 0, 0.7415, 0.25], ["Sb", "4c", 0, 0.411, 0.25], ["F", "4c", 0, 0.2673, 0.25], ["F", "16h", 0.2317, 0.3829, 0.0417]], "relaxed_in": "r²SCAN", "starting_structure": "a calculated one from the Materials Cloud three-dimensional crystals database, as copied in the data set Massive Atomic Diversity"}, "ground_state": {"method": "r²SCAN", "program": "dft", "energy_above_hull_meV_per_atom": 0, "magnetic_order": "none"}, "run_times": {"this_property": ["r²SCAN relaxation in a fixed cell for the elastic constants, 7 runs (16 atoms, 72 k-points): from 10 s (4 steps) to 22 s (5 steps) on 16 vCPUs (AMD EPYC), summing to 2.0 min."]}}